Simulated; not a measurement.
{"title": "SiH₂* → SiH* + H*, bridging the two atoms of one dimer (Ge and Ge) on Ge(001)-2×1, strained by −3.0% in its plane", "sort": "decomposition of an adsorbed fragment", "process": "epitaxy on Ge from the vapour, or its doping, pretreatment or contamination", "equation": "SiH₂* → SiH* + H*", "surface": "Ge(001)-2×1, strained by −3.0% in its plane: rows of dimers, eight to a cell. It is clean but for the reacting site. The site is the two atoms of one dimer (Ge and Ge), which the group bridges. In the equation, * marks a group on the surface.", "series": [{"series": "decomposition of an adsorbed fragment, as the strain changes (reaction: SiH₂* → SiH* + H*; crystal: Ge; face: (001)-2×1; cover of the other sites: none; bridging the two atoms of one dimer (Ge and Ge))", "what_changes": "the strain", "here": "strained by −3.0% in its plane"}, {"series": "decomposition of an adsorbed fragment, as the crystal changes (reaction: SiH₂* → SiH* + H*; face: (001)-2×1; cover of the other sites: none; site: the two atoms of one dimer, bridged; strain: strained by −3.0% in its plane)", "what_changes": "the crystal", "here": "Ge, bridging the two atoms of one dimer (Ge and Ge)"}, {"series": "decomposition of an adsorbed fragment, as the site changes (reaction: SiH₂* → SiH* + H*; crystal: Ge; face: (001)-2×1; cover of the other sites: none; strain: strained by −3.0% in its plane)", "what_changes": "the site", "here": "bridging the two atoms of one dimer (Ge and Ge)"}], "method": {"slab": "The slab has 7 atomic layers, and was built, before its strain, at the bulk's r²SCAN+rVV10 lattice constants. Its lowest two layers are held, as is the underside's ending of H. The top's reconstruction and cover were chosen, and weren't tested against others. For this record DFT relaxed all but the 64 held atoms of the slab's 147 (Ge₁₁₂SiH₃₄), in a periodic cell of 15.52 by 15.52 Å at 90° (2.41 nm²) that is 25 Å high.", "dft": "Plane-wave PAW DFT in our DFT code, with a cutoff of 510 eV (around which the plane waves fade out), the single k-point (0.25, 0.25), Gaussian smearing of 0.02 eV and a dipole correction. Structures were converged on r²SCAN+rVV10's own forces, to 0.03 eV/Å unless a doubt says otherwise, by our optimiser, in which a learned potential only chooses the next point. Each energy is then a single point with a search for lower electronic states, magnetic ones included. The values in HSE06-D3(BJ), rev-vdW-DF2 and RPBE are such single points on r²SCAN+rVV10's structures, and not those methods' own minima or saddles. RPBE has no dispersion term, so can put a state that dispersion binds, as it does a large adsorbed molecule, far too high.", "search": "Paths were searched with the potential PET-MAD (PET-MAD-S 1.6, learned from r²SCAN without spin), with D3(BJ) added. From 4 choices of reacting atoms it relaxed 99 poses with the bonds half made, tried to climb from 5 of them to saddles, and drove the bonds from 10 other starts, and found 13 paths, repeats included. 3 of the lowest paths were then tried in DFT. The record gives one that runs downhill from the gas if there is one, and otherwise the lowest, preferring those without side reactions. Each saddle has a negative curvature in DFT, and was followed down on both sides. A lower path, or another reaction altogether, may exist.", "zero_point_terms": "They are harmonic, from the vibrations of 9 atoms at and around the reacting bonds, with all the others held. Each is for r²SCAN+rVV10's own states, and needn't suit a method whose value is between others.", "warnings": "The optimiser's points go through the program's interface for dynamics, which can warn of a trajectory's energy whenever the search jumps to an unrelated structure. A real change of electronic state at a given structure shows against its single point, and is then listed as a doubt."}, "known_errors": ["This sort of step missed our check against measurements. Against a barrier that we estimated from the measured lifetime of SiH₃ on Si(001) and an assumed prefactor, with zero-point terms added and the lowest of our mechanisms, r²SCAN+rVV10 was 0.34 eV too low (36% of its size). On the same structures the error was 0.34 eV (37%) in HSE06-D3(BJ), 0.53 eV (56%) in rev-vdW-DF2, 0.40 eV (43%) in RPBE.", "In 94 random steps of this kind, a second search with two to four times the tries found a path more than 0.1 eV lower, or one with no barrier, in 6, where barriers averaged 1.0 eV. Six slower ones hadn't ended, and neither search can find a mechanism that wasn't among its routes.", "On our structures, mostly of non-metals, VASP's single points repeated 133 of r²SCAN+rVV10's barriers to 0.008 eV on average (1% of their mean size), and 159 reaction energies to 0.012 eV (1%). A finer k-mesh moved such values by under 0.01 eV on average (under 1%), and by 0.17 eV at most.", "Energies are electronic ones, extrapolated to no smearing, with no zero-point, thermal or entropy terms and no spin–orbit coupling. They hold for this slab and coverage, and the slab's size wasn't varied for this case."], "doubts": ["Some of these results are doubtful; see the notes after them."], "reacting_bonds": {"site_and_mechanism": "the group's H moves to a surface Ge atom that is two bonds from its site", "bonds_to_form": ["H147–Ge7"], "bonds_to_break": ["Si145–H147"]}, "outcome": "One saddle was found on the path.", "values": [{"quantity": "barrier", "definition": "The energy of the saddle less that of the surface before the step.", "eV": {"r²SCAN+rVV10": 1.4, "HSE06-D3(BJ)": 1.59, "rev-vdW-DF2": 1.34, "RPBE": 1.42}, "agreement": "The slab's 3 methods with dispersion span 0.25 eV, or 18% of r²SCAN+rVV10's value.", "zero_point_term_to_add_eV": {"r²SCAN+rVV10": -0.11}}, {"quantity": "reverse barrier", "definition": "The energy of the saddle less that of the path's end.", "eV": {"r²SCAN+rVV10": 0.98, "HSE06-D3(BJ)": 1.08, "rev-vdW-DF2": 0.87, "RPBE": 0.86}, "agreement": "The slab's 3 methods with dispersion span 0.21 eV, or 21% of r²SCAN+rVV10's value.", "zero_point_term_to_add_eV": {"r²SCAN+rVV10": -0.09}}, {"quantity": "reaction energy", "definition": "The energy of the path's end less that of the surface before the step. It's negative where the step releases energy. The product is the minimum in which this path ends, and may not be the lowest.", "eV": {"r²SCAN+rVV10": 0.43, "HSE06-D3(BJ)": 0.51, "rev-vdW-DF2": 0.47, "RPBE": 0.56}, "agreement": "The slab's 3 methods with dispersion agree on the sign, and span 0.08 eV, or 19% of r²SCAN+rVV10's value. RPBE, without dispersion, has the same sign as r²SCAN+rVV10.", "zero_point_term_to_add_eV": {"r²SCAN+rVV10": -0.03}}], "rate_constants": {"about": "log₁₀ of rates in s⁻¹ over one saddle at one site, by harmonic transition-state theory. Each takes its method's energies, and r²SCAN+rVV10's quantum vibrations of the atoms that the zero-point terms cover, with those under 50 cm⁻¹ raised to that. The spread is that of the methods with dispersion. It isn't the whole error, since tunnelling, other paths, anharmonic motion and the other atoms' entropy are left out. None is given where a barrier is too low for the theory, or from a molecule that the method binds by under 3kT. They haven't been checked against measurements, and aren't rates of growth or etching.", "tables": [{"of": "From the surface before the step over the saddle.", "rates": [{"celsius": 300, "log10_per_second": {"r²SCAN+rVV10": 1.3, "HSE06-D3(BJ)": -0.3, "rev-vdW-DF2": 1.9, "RPBE": 1.2}, "spread_in_decades": 2.2}, {"celsius": 400, "log10_per_second": {"r²SCAN+rVV10": 3.0, "HSE06-D3(BJ)": 1.6, "rev-vdW-DF2": 3.5, "RPBE": 2.9}, "spread_in_decades": 1.9}, {"celsius": 500, "log10_per_second": {"r²SCAN+rVV10": 4.3, "HSE06-D3(BJ)": 3.1, "rev-vdW-DF2": 4.8, "RPBE": 4.2}, "spread_in_decades": 1.7}]}, {"of": "Backwards from the path's end over the saddle.", "rates": [{"celsius": 300, "log10_per_second": {"r²SCAN+rVV10": 5.3, "HSE06-D3(BJ)": 4.3, "rev-vdW-DF2": 6.2, "RPBE": 6.3}, "spread_in_decades": 1.9}, {"celsius": 400, "log10_per_second": {"r²SCAN+rVV10": 6.5, "HSE06-D3(BJ)": 5.7, "rev-vdW-DF2": 7.3, "RPBE": 7.3}, "spread_in_decades": 1.6}, {"celsius": 500, "log10_per_second": {"r²SCAN+rVV10": 7.4, "HSE06-D3(BJ)": 6.7, "rev-vdW-DF2": 8.1, "RPBE": 8.1}, "spread_in_decades": 1.4}]}]}, "notes": ["A separate search over sites and conformers found no product of this equation alone that lies more than 0.05 eV below this path's."], "states": {"about": "All of these are r²SCAN+rVV10's, unless a key names another method. An atom's number is its place in the cell, and a bonded neighbour is any atom within about 1.3 times the sum of the covalent radii, which at a saddle can be a mere contact. Energies count from the surface before the step, with any arriving gas far away. An imaginary wavenumber is from DFT's curvature along a direction that the optimiser's model gave, so its size is a lower limit. Stiff vibrations are the harmonic ones above 1300 cm⁻¹, of the atoms around the reacting bonds alone. Bader's charges are left out where their basins were doubtful, and on a slab with covalent bonds between like atoms, where their signs can mislead. Löwdin's are on another scale, and are too positive by the electrons that their orbitals miss, as their mean shows. A slab's gap and edges are those of the whole thin slab at its k-points, surface states and underside included, so they aren't the material's own. Those points omit Γ, so they can overstate even the slab's gap, and serve only to compare states. The dipole is the whole cell's, and is positive where its positive end is on top.", "in_order": [{"state": "the surface before the step", "is": "a minimum", "energy_eV": 0.0, "lengths_Å": {"H147–Ge7": 4.08, "Si145–H147": 1.48}, "stiff_vibrations_per_cm": [2196, 2217], "bonded_neighbours_Å": {"Ge7": "Ge23 2.41, Ge19 2.41, Ge8 2.51", "Si145": "H146 1.48, H147 1.48, Ge12 2.32, Ge11 2.40", "H147": "Si145 1.48"}, "loewdin_charges_e": {"Ge7": 0.21, "Si145": 0.36, "H147": -0.04, "mean of all atoms": 0.03}, "gap_eV": {"r²SCAN+rVV10": 0.77, "HSE06-D3(BJ)": 1.12}, "band_edges_from_the_vacuum_eV": {"r²SCAN+rVV10": {"highest_filled": -4.94, "lowest_empty": -4.17}, "HSE06-D3(BJ)": {"highest_filled": -5.03, "lowest_empty": -3.91}}, "dipole_e_Å": -0.01}, {"state": "the path's start", "is": "a minimum", "energy_eV": 0.0, "lengths_Å": {"H147–Ge7": 4.08, "Si145–H147": 1.48}}, {"state": "the saddle", "is": "a saddle", "energy_eV": 1.4, "lengths_Å": {"H147–Ge7": 1.72, "Si145–H147": 2.09}, "angles_deg": {"Si145–H147–Ge7": 131}, "imaginary_wavenumber_per_cm": 812, "stiff_vibrations_per_cm": [2057], "bonded_neighbours_Å": {"Ge7": "H147 1.72, Ge23 2.44, Ge19 2.49, Ge8 2.56", "Si145": "H146 1.51, Ge11 2.33, Ge12 2.42", "H147": "Ge7 1.72"}, "loewdin_charges_e": {"Ge7": 0.08, "Si145": 0.25, "H147": -0.03, "mean of all atoms": 0.03}, "gap_eV": {"r²SCAN+rVV10": 0.44, "HSE06-D3(BJ)": 0.72}, "dipole_e_Å": -0.1, "other_bonds_since_the_reactants": "Ge11–Ge12 formed"}, {"state": "the path's end", "is": "a minimum", "energy_eV": 0.43, "lengths_Å": {"H147–Ge7": 1.54, "Si145–H147": 4.52}, "stiff_vibrations_per_cm": [2032, 2043], "bonded_neighbours_Å": {"Ge7": "H147 1.54, Ge23 2.42, Ge19 2.43, Ge8 2.57", "Si145": "H146 1.51, Ge11 2.33, Ge12 2.35", "H147": "Ge7 1.54"}, "loewdin_charges_e": {"Ge7": 0.08, "Si145": 0.12, "H147": -0.02, "mean of all atoms": 0.03}, "gap_eV": {"r²SCAN+rVV10": 0.51, "HSE06-D3(BJ)": 0.81}, "dipole_e_Å": -0.17, "other_bonds_since_the_reactants": "Ge11–Ge12 formed"}]}, "structures": {"about": "Positions in Å of the reacting groups and the atoms that hold them, with the vacuum along +z. The slab is periodic in its plane, so two bonded atoms may be printed a cell apart. The minima and saddles are r²SCAN+rVV10's.", "the path's start": "Ge7 8.79 3.86 15.16; Ge8 11.16 3.88 15.99; Ge11 7.83 7.76 15.83; Ge12 11.33 7.76 15.52; Ge19 7.84 1.81 14.30; Ge23 7.84 5.89 14.28; Si145 9.78 7.76 17.24; H146 9.77 8.98 18.08; H147 9.78 6.53 18.08", "the saddle": "Ge7 8.72 4.08 15.56; Ge8 11.26 3.93 15.93; Ge11 8.23 7.74 15.36; Ge12 10.98 7.63 15.39; Ge19 7.87 2.00 14.48; Ge23 7.86 5.78 14.06; Si145 9.48 7.05 17.20; H146 9.41 8.11 18.27; H147 8.63 5.16 16.90", "the path's end": "Ge7 8.56 3.86 15.59; Ge8 11.09 3.93 16.02; Ge11 8.29 7.73 15.44; Ge12 11.20 7.76 15.34; Ge19 7.87 1.89 14.33; Ge23 7.83 5.72 14.22; Si145 9.79 7.96 17.21; H146 9.73 9.46 17.31; H147 7.78 3.92 16.92"}, "notes_on_the_results": {"doubts": ["As relaxed, the surface differs from the surface as it was built and described: it has lost 1 Ge–Ge bond."]}, "run_times": ["relaxations with the learned potential PET-MAD and D3(BJ) (147 atoms): 42 s on 8 vCPUs (AMD EPYC).", "r²SCAN+rVV10 relaxation in our DFT code, with the learned potential PET-MAD choosing the steps, 12 runs (147 to 149 atoms): 106 to 1,334 s each on 16 vCPUs (AMD EPYC, AMD EPYC 9755, Intel Xeon).", "r²SCAN+rVV10 single point in our DFT code, with a search for lower electronic states, 11 runs (147 atoms): 301 to 1,057 s each on 16 vCPUs (AMD EPYC, Intel Xeon).", "search for the step's paths with the learned potential PET-MAD and D3(BJ) (147 atoms): 462 s on 16 vCPUs (Intel Xeon).", "r²SCAN+rVV10 search for saddles and their ends in our DFT code, with the learned potential PET-MAD choosing the steps (147 atoms): 3,616 s on 16 vCPUs (AMD EPYC).", "rev-vdW-DF2 single point in our DFT code, with a search for lower electronic states (147 atoms): 183 s on 16 vCPUs (AMD EPYC).", "RPBE single point in our DFT code, with a search for lower electronic states (147 atoms): 173 s on 16 vCPUs (AMD EPYC).", "a run of our DFT code that needed more memory, 2 runs (147 atoms): 541 to 578 s each on 16 vCPUs (AMD EPYC, Intel Xeon).", "HSE06-D3(BJ) single point in our DFT code, with a search for lower electronic states (147 atoms): 911 s on 32 vCPUs (Intel Xeon).", "rev-vdW-DF2 single points on 2 structures in our DFT code, with a search for lower electronic states (147 atoms): 270 s on 16 vCPUs (AMD EPYC).", "RPBE single points on 2 structures in our DFT code, with a search for lower electronic states (147 atoms): 310 s on 16 vCPUs (AMD EPYC).", "HSE06-D3(BJ) single points on 2 structures in our DFT code, with a search for lower electronic states (147 atoms): 1,809 s on 32 vCPUs (Intel Xeon).", "r²SCAN+rVV10 force constants by finite differences in our DFT code, 3 runs (147 atoms): 1,152 to 1,801 s each on 16 vCPUs (AMD EPYC, Intel Xeon).", "search for the lowest product with the learned potential PET-MAD and D3(BJ) (147 atoms): 381 s on 16 vCPUs (AMD EPYC)."]}